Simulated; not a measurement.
{"formula": "KSmS2", "space_group": "R-3m", "property": "orbital make-up of the electronic states", "method": {"name": "r²SCAN+rVV10, with Löwdin's projections of the states", "program": "our DFT code", "known_error": "In our tests on 61 crystals, our DFT code and VASP agreed within 0.05 eV on a centre and 1 point on a share nine times in ten, but another choice of orbitals often changes a share by 10 to 60% of itself, and typically moves a centre by 0.1 eV, or by 0.3 for an early metal's d and 0.7 for a metal's p."}, "notes": ["Our DFT code projects the states on free atoms' orbitals, made orthogonal by Löwdin's method, and our own script averages over energy, so counts and shares are approximate.", "A shell's centre is the mean energy of the middle 80% of its filled states, over all its element's atoms, and its marks are the means around their 10% and 90% points. Its count includes its share of the bonds, so a formally empty shell has one too.", "Energies are from the valence-band top, and states are counted down to −17 eV. A shell may have gaps between its marks, so its centre is a mean and needn't be a level. Weight in a distant band can pull a mark far out, and the centre too.", "The shares of the highest filled and the lowest empty state are means over any states that are degenerate with them. Those within 0.3 eV can differ, since a flatter band nearby can outweigh that state.", "The rest of the states lies in shells that aren't named, such as most elements' outer s, or in no orbital, as between the atoms. Most metals' empty p shells aren't projected on, so their neighbours' counts and shares take in part of that weight.", "The d shell of Sm is wide enough to take in part of the neighbours' states, so its weight in the filled states can be too high.", "The remaining notes are on the crystal's structure and ground state.", "Sm is calculated as trivalent, with its 4f electrons held in the core, so their moment and levels are left out. Its PAW file is pslibrary's, regenerated with an added f projector that was set by agreement with VASP.", "Sm's empty 4f level may really lie below the conduction band, and narrow the gap.", "The gap in r²SCAN+rVV10 is usually too narrow, unless a real 4f level lies inside it."], "structure": {"cell": {"a": 4.11, "c": 21.831}, "sites": [["K", "3a", 0, 0, 0], ["Sm", "3b", 0, 0, 0.5], ["S", "6c", 0, 0, 0.2362]], "relaxed_in": "r²SCAN+rVV10", "starting_structure": "a measured one from the Crystallography Open Database"}, "values": {"filled_shells": {"K 3p": {"electrons_per_atom": 6.0, "centre_eV": -12.62, "lower_mark_eV": -12.8, "upper_mark_eV": -12.3}, "Sm 5d": {"electrons_per_atom": 1.8, "centre_eV": null, "lower_mark_eV": null, "upper_mark_eV": -1.1}, "S 3p": {"electrons_per_atom": 4.9, "centre_eV": -1.33, "lower_mark_eV": -2.3, "upper_mark_eV": -0.4}}, "shares_within_0.3_eV_of_the_valence_band_top_percent": {"S 3p": 96, "Sm 5d": 2, "the rest": 2}, "shares_within_0.3_eV_of_the_conduction_band_bottom_percent": {"Sm 5d": 75, "S 3p": 9, "the rest": 16}, "shares_of_the_highest_filled_state_percent": {"S 3p": 99, "the rest": 1}, "shares_of_the_lowest_empty_state_percent": {"Sm 5d": 76, "S 3p": 7, "the rest": 17}}, "ground_state": {"method": "r²SCAN+rVV10", "program": "our DFT code", "energy_above_hull_meV_per_atom": 0, "magnetic_order_without_4f_moments": "none"}, "notes_on_the_results": {"notes": ["Part of Sm 5d lies far down, among the s bands, which pull its lower mark down to −10.7 eV, and can pull its centre too, which comes out at −2.61 eV, so neither is given as a value.", "The highest energy at which K 3p holds most of the states is −12.50 eV, and the next band begins 0.85 eV above that."]}, "run_times": {"this_property": ["Our DFT code, r²SCAN+rVV10 single point with density of states (4 atoms, 7×7×7 k-mesh, 16×16×16 k-mesh for the density of states): 9 s on 16 vCPUs (AMD EPYC)."]}}